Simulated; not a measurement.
{"formula": "ZnSn2O5", "space_group": "Cmcm", "property": "point defect", "of": {"defect": "Al on Zn's site"}, "method": {"name": "r²SCAN supercell at one k-point, searched from several starting structures in PBEsol, relaxed in VASP, given its energies by single points in our DFT code, corrected for its size, and set against HSE06's band edges", "program": "VASP 6.6.1 for the supercells' structures, with our DFT code for their energies, our DFT code for the band edges and the permittivity, and pydefect 0.10.1 for the correction", "known_error": "Twenty donors' levels were 0.15 eV from measured ones on average, but the seven deeper than 0.1 eV were 0.4 off and the worst 1.4; formation energies were 0.5 eV off for Schottky and Frenkel pairs, nearly all in halides, and a like calculation of neutral oxygen vacancies was 0.8 eV off. All those tests but the oxygen vacancies' had VASP's energies for the supercells, and not our DFT code's. The cells weren't relaxed again in our DFT code, which would usually change the energies only slightly."}, "notes": ["Charges from +1 to −1 were calculated, in a supercell of 80 atoms whose images lie 10.3 Å apart. There, at one mean-value k-point, away from Γ, VASP relaxed ten defect structures with PBEsol, and then, with r²SCAN, the best at each charge that the defect held. A relaxation stops, often at its first step in the second functional, once it is predicted to gain under 4 meV more in the first or 8 meV in the second, and that gain is counted. One that runs out of steps may have up to 50 meV left. The size correction (after Kumagai and Oba) uses a static permittivity of 9.2 to 15.7 by axis.", "The remaining notes are on the crystal's structure and ground state.", "The gap of an oxide of Zn, Cd, In or tetravalent Sn in r²SCAN is often half the real one."], "caution": "Some of these results are doubtful; see the notes after them.", "structure": {"cell": {"a": 3.937, "b": 10.326, "c": 10.28}, "sites": [["Zn", "4c", 0, 0.1823, 0.25], ["Sn", "8f", 0, 0.1368, 0.567], ["O", "4c", 0, 0.7752, 0.25], ["O", "8f", 0, 0.0513, 0.1135], ["O", "8f", 0, 0.3076, 0.06]], "relaxed_in": "r²SCAN", "starting_structure": "a calculated one from the Alexandria database"}, "values": {"host_band_gap_eV": 2.74, "stable_charges": [1, 0], "further_charges_may_be_stable": true, "transition_levels": [{"charges": "+1/0", "above_valence_band_eV": 2.72, "below_conduction_band_eV": 0.02, "kind": "shallow donor"}], "formation_energy_with_fermi_level_at_valence_band_top_eV": {"+1": -2.26, "0": 0.46}, "formation_energy_with_fermi_level_in_mid_gap_eV": -0.89, "growth_for_these_energies": {"favours_the_defect": "most", "chemical_potentials_from_elements_at_0_K_eV": {"Al": -4.3, "Zn": -0.47}, "in_equilibrium_with": ["the phases into which the crystal would decompose, in its place", "elemental Sn", "solid SnO₂ from the Materials Project", "solid ZnO from the Materials Project", "solid ZnAl₂O₄ from the Materials Project"]}}, "ground_state": {"method": "r²SCAN", "program": "our DFT code", "energy_above_hull_meV_per_atom": 85, "magnetic_order": "none"}, "notes_on_the_results": {"notes": ["Aligned by the mean electrostatic potential, HSE06's valence-band top lies 0.87 eV below r²SCAN's, and its conduction-band bottom 0.25 eV above r²SCAN's, whose gap is 1.62 eV with the supercell's settings. These values leave out spin–orbit coupling, which hardly changes the ground state's gap. Unless it is said below, a deep level stays put while those edges move, so its depth changes by that edge's shift.", "The formation energies and levels are from single points in our DFT code with r²SCAN, at the same k-point, on the structures that VASP relaxed: the perfect cell's and the defect's at a charge of +1. The elements' energies are our DFT code's too, as the chemical potentials are. The structures, the spins, the orbitals that decide which states count and the band masses are VASP's. So are r²SCAN's own gap and band edges above.", "The level (+1/0) is shallow: no deeper state of its electron was found by a search that began in PBEsol, and a hydrogen-like model with a calculated band mass of 0.25 free-electron masses binds it by roughly 0.022 eV.", "At a charge of +1, it has 6 O at 1.80 to 2.54 Å, where Zn had 6 O at 1.95 to 2.34 Å.", "These energies put the crystal 85 meV per atom above its competing phases of other formulas, so it is taken as level with them, which narrows the chemical potentials' range or fixes them.", "At a charge of −1 the extra electrons spread widely from each of the search's usual starting structures that settled in PBEsol, whose conduction band lies too low. So four distorted starting structures were relaxed again at a k-point where that band lies 1.15 eV higher. None gave a settled structure with those electrons localised in the gap. A DX centre isn't ruled out.", "O₂ is taken as no richer than at 1000 K and 1 bar, and all else is at 0 K. With the Fermi level less than 2.26 eV above the valence-band top its energy is below zero, so it would form until it had pushed the Fermi level back. No growth is in equilibrium with so unstable a crystal. Its own atoms' chemical potentials are on average 0.09 eV higher than those that are used, and one element's may be many times that, which would shift the formation energies, but not the levels.", "Only the nearest neighbours are listed, so longer bonds may be left out. HSE06 often makes so wide a gap too narrow, by a few tenths of an eV or, in the widest, by over 2 eV, so levels may lie further from one edge or both than is given, and one just inside the true gap may be missed. The edges' error also passes into the formation energies of charged states, and of those with a shallow or localised carrier."]}, "run_times": {"this_property": ["Our DFT code, r²SCAN single point, 3 runs: from 11 s (16 atoms, 48 k-points) to 73 s (80 atoms, 1 k-point, charged cell) on 4 vCPUs (Intel Xeon), summing to 1.9 min.", "Our DFT code, HSE06 single point with band energies (16 atoms, 81 k-points, bands at 3 k-points): 83 s on 16 vCPUs (Intel Xeon).", "Our DFT code, r²SCAN single point with band energies (16 atoms, 96 k-points, bands at 4 k-points): 12 s on 4 vCPUs (Intel Xeon 6975P-C).", "Our DFT code, r²SCAN DFPT Γ-point phonons, permittivity and Born charges with their ground state (16 atoms, 80 k-points, further k-points of its own for the field's response): 6.0 min on 4 vCPUs (Intel Xeon Platinum 8488C).", "pydefect, finite-size charge corrections, 11 runs: 2 to 3 s each on 4 vCPUs (AMD EPYC), summing to 30 s.", "Its runs, timed or not, include those on the perfect crystal, and any on an element, but not those behind its hull of competing phases."]}}